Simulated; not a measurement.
{"formula": "C5H3N3", "space_group": "P2_12_12_1", "property": "phonon spectrum", "method": {"name": "harmonic phonons by finite displacements in r²SCAN+rVV10", "program": "The DFT code for the forces and phonopy 4.13 for the interpolation, with our own scripts for the force constants and sums", "known_error": "In our tests of r²SCAN on insulators without moments, the highest optical frequency at Γ, without any longitudinal shift, was typically 1.3% from the measured one (91 crystals) and the entropy at 298 K 1.2% (62), with nine in ten within about 6 and 4%, but one soft polar mode was 30% too low."}, "notes": ["The force constants are from frozen waves at 8 distinct wavevectors, on a superlattice that is at least 7 Å across.", "The LO–TO splitting is from Born charges and ε∞ found by perturbation theory with r²SCAN.", "The sums over the modes are given whether or not the crystal survives to each temperature, and leave out anharmonicity and thermal expansion.", "The low modes, which move whole molecules or free atoms against one another, weren't tested against measurement.", "An instability between the calculated wavevectors could be missed, as could a weak one to a uniform strain.", "The Debye temperature is that of a Debye spectrum with the same mean frequency, and can lie far from the usual one, which rests on the sound waves.", "The dispersion's lines are in the reciprocal axes of the conventional cell, and run from Γ up to the wave that doubles the primitive cell. A point with * is interpolated, which is least sure for the lowest branches, and can make a real mode imaginary. At ζ = 0 the longitudinal modes have their shift for that direction. On a superlattice under 10 Å across, a low mode with * can be off by half or more, as one was in our test of HfVGe. Only the lowest and the highest modes are listed, and … stands for the rest.", "Wavevectors q are in the reciprocal axes of the conventional cell.", "The remaining notes are on the crystal's structure and ground state.", "In a crystal of molecules, the gap in r²SCAN+rVV10 was typically 35 to 45% narrower than by G₀W₀ in our tests."], "caution": "Some of these results are doubtful; see the notes after them.", "values": {"has_imaginary_modes": null, "highest_frequency_cm-1": 3231, "optical_frequencies_at_gamma_cm-1": [40, 48, 53, 56, 57, 68, 69, 69, 77, 77, 80, 93, 105, 112, 114, 117, 119, 128, 129, 134, 136, 156, 156, 156, 157, 188, 191, 196, 199, 344, 346, 349, 349, 400, 403, 404, 407, 510, 514, 515, 520, 568, 568, 572, 573, 578, 578, 579, 582, 651, 654, 654, 657, 807, 807, 808, 808, 811, 811, 812, 812, 834, 834, 838, 839, 1005, 1006, 1006, 1006, 1017, 1018, 1019, 1021, 1025, 1027, 1030, 1030, 1088, 1090, 1091, 1091, 1098, 1100, 1102, 1102, 1257, 1257, 1260, 1260, 1273, 1275, 1278, 1281, 1296, 1299, 1299, 1301, 1414, 1414, 1416, 1417, 1442, 1443, 1445, 1445, 1580, 1580, 1581, 1583, 1588, 1591, 1591, 1592, 2304, 2305, 2305, 2305, 3170, 3170, 3172, 3173, 3174, 3174, 3175, 3175, 3230, 3230, 3231, 3231], "frequencies_at_zone_boundary_cm-1": {"q = (0, 0, 1/2)": [26, 26, 26, 26, 38, 38, 58, 58, 65, 65, 71, 71, 87, 87, 98, 98, 116, 116, 118, 118, 130, 130, 134, 134, 156, 156, 157, 157, 189, 189, 199, 199, 345, 345, 350, 350, 401, 401, 406, 406, 511, 511, 518, 518, 569, 569, 572, 572, 578, 578, 582, 582, 652, 652, 656, 656, 807, 807, 808, 808, 811, 811, 812, 812, 834, 834, 839, 839, 1005, 1005, 1006, 1006, 1017, 1017, 1020, 1020, 1026, 1026, 1030, 1030, 1089, 1089, 1091, 1091, 1099, 1099, 1103, 1103, 1257, 1257, 1260, 1260, 1274, 1274, 1279, 1279, 1297, 1297, 1301, 1301, 1414, 1414, 1417, 1417, 1443, 1443, 1445, 1445, 1580, 1580, 1584, 1584, 1591, 1591, 1592, 1592, 2304, 2304, 2305, 2305, 3169, 3169, 3172, 3172, 3174, 3174, 3175, 3175, 3231, 3231, 3231, 3231], "q = (0, 1/2, 1/2)": [28, 28, 42, 42, 56, 56, 63, 63, 68, 68, 75, 75, 88, 88, 95, 95, 102, 102, 122, 122, 133, 133, 134, 134, 154, 154, 156, 156, 201, 201, 204, 204, 346, 346, 348, 348, 403, 403, 404, 404, 507, 507, 512, 512, 569, 569, 570, 570, 577, 577, 579, 579, 653, 653, 655, 655, 807, 807, 808, 808, 811, 811, 812, 812, 836, 836, 836, 836, 1005, 1005, 1007, 1007, 1018, 1018, 1019, 1019, 1026, 1026, 1030, 1030, 1089, 1089, 1090, 1090, 1100, 1100, 1102, 1102, 1258, 1258, 1260, 1260, 1276, 1276, 1279, 1279, 1297, 1297, 1299, 1299, 1419, 1419, 1420, 1420, 1442, 1442, 1445, 1445, 1580, 1580, 1581, 1581, 1587, 1587, 1592, 1592, 2305, 2305, 2305, 2305, 3170, 3170, 3172, 3172, 3175, 3175, 3175, 3175, 3231, 3231, 3231, 3231], "q = (0, 1/2, 0)": [28, 28, 45, 45, 55, 55, 58, 58, 71, 71, 78, 78, 86, 86, 91, 91, 107, 107, 124, 124, 129, 129, 136, 136, 154, 154, 157, 157, 200, 200, 204, 204, 346, 346, 348, 348, 403, 403, 404, 404, 507, 507, 512, 512, 569, 569, 570, 570, 577, 577, 579, 579, 653, 653, 655, 655, 807, 807, 808, 808, 811, 811, 812, 812, 836, 836, 836, 836, 1005, 1005, 1007, 1007, 1018, 1018, 1019, 1019, 1026, 1026, 1030, 1030, 1089, 1089, 1090, 1090, 1100, 1100, 1102, 1102, 1258, 1258, 1260, 1260, 1276, 1276, 1279, 1279, 1297, 1297, 1299, 1299, 1418, 1418, 1421, 1421, 1442, 1442, 1445, 1445, 1580, 1580, 1581, 1581, 1587, 1587, 1592, 1592, 2305, 2305, 2305, 2305, 3170, 3170, 3173, 3173, 3175, 3175, 3175, 3175, 3231, 3231, 3231, 3231], "q = (1/2, 0, 0)": [38, 38, 58, 58, 67, 67, 68, 68, 95, 95, 102, 102, 109, 109, 113, 113, 118, 118, 124, 124, 139, 139, 139, 139, 167, 167, 169, 169, 195, 195, 196, 196, 350, 350, 357, 357, 410, 410, 414, 414, 511, 511, 513, 513, 569, 569, 573, 573, 578, 578, 579, 579, 652, 652, 655, 655, 809, 809, 809, 809, 812, 812, 812, 812, 842, 842, 845, 845, 1005, 1005, 1005, 1005, 1015, 1015, 1018, 1018, 1030, 1030, 1032, 1032, 1088, 1088, 1090, 1090, 1099, 1099, 1102, 1102, 1258, 1258, 1263, 1263, 1271, 1271, 1274, 1274, 1297, 1297, 1299, 1299, 1414, 1414, 1415, 1415, 1444, 1444, 1446, 1446, 1578, 1578, 1580, 1580, 1584, 1584, 1587, 1587, 2304, 2304, 2304, 2304, 3171, 3171, 3171, 3171, 3175, 3175, 3176, 3176, 3230, 3230, 3231, 3231], "q = (1/2, 0, 1/2)": [38, 38, 54, 54, 68, 68, 77, 77, 88, 88, 100, 100, 112, 112, 113, 113, 122, 122, 122, 122, 139, 139, 139, 139, 167, 167, 169, 169, 195, 195, 196, 196, 350, 350, 357, 357, 410, 410, 413, 413, 511, 511, 513, 513, 569, 569, 573, 573, 578, 578, 579, 579, 652, 652, 655, 655, 809, 809, 809, 809, 812, 812, 812, 812, 842, 842, 845, 845, 1005, 1005, 1005, 1005, 1015, 1015, 1018, 1018, 1030, 1030, 1032, 1032, 1088, 1088, 1090, 1090, 1099, 1099, 1102, 1102, 1258, 1258, 1263, 1263, 1271, 1271, 1274, 1274, 1297, 1297, 1299, 1299, 1414, 1414, 1415, 1415, 1444, 1444, 1446, 1446, 1578, 1578, 1580, 1580, 1584, 1584, 1587, 1587, 2304, 2304, 2304, 2304, 3171, 3171, 3171, 3171, 3175, 3175, 3176, 3176, 3231, 3231, 3231, 3231], "q = (1/2, 1/2, 0)": [62, 62, 70, 70, 75, 75, 81, 81, 90, 90, 93, 93, 107, 107, 110, 110, 116, 116, 120, 120, 135, 135, 136, 136, 175, 175, 176, 176, 203, 203, 204, 204, 353, 353, 353, 353, 411, 411, 412, 412, 507, 507, 507, 507, 570, 570, 570, 570, 578, 578, 578, 578, 654, 654, 654, 654, 809, 809, 809, 809, 812, 812, 813, 813, 843, 843, 844, 844, 1005, 1005, 1005, 1005, 1017, 1017, 1017, 1017, 1031, 1031, 1031, 1031, 1088, 1088, 1089, 1089, 1101, 1101, 1101, 1101, 1261, 1261, 1261, 1261, 1272, 1272, 1273, 1273, 1297, 1297, 1297, 1297, 1416, 1416, 1416, 1416, 1444, 1444, 1444, 1444, 1578, 1578, 1578, 1578, 1586, 1586, 1586, 1586, 2304, 2304, 2304, 2304, 3171, 3171, 3171, 3171, 3175, 3175, 3175, 3175, 3230, 3230, 3230, 3230], "q = (1/2, 1/2, 1/2)": [67, 67, 67, 67, 75, 75, 75, 75, 93, 93, 93, 93, 108, 108, 108, 108, 118, 118, 118, 118, 136, 136, 136, 136, 176, 176, 176, 176, 204, 204, 204, 204, 353, 353, 353, 353, 411, 411, 411, 411, 507, 507, 507, 507, 570, 570, 570, 570, 578, 578, 578, 578, 654, 654, 654, 654, 809, 809, 809, 809, 812, 812, 812, 812, 843, 843, 843, 843, 1005, 1005, 1005, 1005, 1017, 1017, 1017, 1017, 1031, 1031, 1031, 1031, 1089, 1089, 1089, 1089, 1101, 1101, 1101, 1101, 1261, 1261, 1261, 1261, 1272, 1272, 1272, 1272, 1297, 1297, 1297, 1297, 1416, 1416, 1416, 1416, 1444, 1444, 1444, 1444, 1578, 1578, 1578, 1578, 1586, 1586, 1586, 1586, 2304, 2304, 2304, 2304, 3171, 3171, 3171, 3171, 3175, 3175, 3175, 3175, 3231, 3231, 3231, 3231]}, "dispersion_cm-1": {"(ζ, 0, 0)": {"ζ = 0": [0, 0, 0, 40, 48, 53, 56, 57, 68, 69, 70, 77, 77, 80, 100, 105, 112, 115, "…", 3175, 3175, 3231, 3231, 3231, 3231], "ζ = 1/4*": [28, 41, 41, 46, 55, 59, 65, 70, 82, 86, 88, 91, 98, 100, 101, "…", 3175, 3176, 3230, 3230, 3231, 3231], "ζ = 1/2": [38, 38, 58, 58, 67, 67, 68, 68, 95, 95, 102, 102, 109, 109, 113, 113, 118, 118, 124, 124, 139, 139, 139, 139, 167, 167, 169, 169, 195, 195, "…", 3171, 3171, 3175, 3175, 3176, 3176, 3230, 3230, 3231, 3231]}, "(0, ζ, 0)": {"ζ = 0": [0, 0, 0, 40, 48, 53, 56, 57, 68, 69, 70, 77, 77, 80, 93, 105, 112, "…", 3175, 3231, 3231, 3231, 3231], "ζ = 1/4*": [15, 27, 33, 44, 53, 55, 56, 61, 61, 67, 78, 81, 83, 84, 92, "…", 3175, 3231, 3231, 3231, 3231], "ζ = 1/2": [28, 28, 45, 45, 55, 55, 58, 58, 71, 71, 78, 78, 86, 86, 91, 91, 107, 107, 124, 124, 129, 129, 136, 136, 154, 154, 157, 157, 200, 200, "…", 3170, 3170, 3173, 3173, 3175, 3175, 3175, 3175, 3231, 3231, 3231, 3231]}, "(0, 0, ζ)": {"ζ = 0": [0, 0, 0, 40, 48, 53, 57, 57, 68, 69, 69, 77, 78, 80, 93, 105, 112, "…", 3175, 3175, 3231, 3231, 3231, 3231], "ζ = 1/4*": [13, 14, 19, 36, 39, 56, 57, 58, 62, 66, 68, 78, 81, 86, 92, "…", 3175, 3175, 3231, 3231, 3231, 3231], "ζ = 1/2": [26, 26, 26, 26, 38, 38, 58, 58, 65, 65, 71, 71, 87, 87, 98, 98, 116, 116, 117, 117, 130, 130, 134, 134, 156, 156, 157, 157, 189, 189, "…", 3172, 3172, 3174, 3174, 3175, 3175, 3231, 3231, 3231, 3231]}}, "density_of_states": {"bin_width_cm-1": 200, "percent_of_modes": [23, 4, 12, 3, 9, 15, 9, 12, 0, 0, 0, 3, 0, 0, 0, 6, 3]}, "mean_frequency_cm-1": 1013, "mean_frequency_by_element_cm-1": {"C": 850, "H": 1669, "N": 628}, "debye_temperature_of_the_mean_frequency_K": 1943, "widest_gap_cm-1": 864, "branch_groups": [{"branches": 24, "range_cm-1": [0, 140], "kinetic_energy_percent": {"C": 51, "N": 44}}, {"branches": 4, "range_cm-1": [154, 176], "kinetic_energy_percent": {"N": 48, "C": 43}}, {"branches": 4, "range_cm-1": [188, 205], "kinetic_energy_percent": {"N": 72, "C": 24}}, {"branches": 4, "range_cm-1": [344, 357], "kinetic_energy_percent": {"C": 67, "N": 21, "H": 12}}, {"branches": 4, "range_cm-1": [400, 414], "kinetic_energy_percent": {"N": 48, "C": 35, "H": 17}}, {"branches": 4, "range_cm-1": [506, 520], "kinetic_energy_percent": {"C": 54, "N": 44}}, {"branches": 8, "range_cm-1": [568, 582], "kinetic_energy_percent": {"C": 70, "N": 19, "H": 11}}, {"branches": 4, "range_cm-1": [651, 657], "kinetic_energy_percent": {"C": 63, "N": 32}}, {"branches": 8, "range_cm-1": [807, 813], "kinetic_energy_percent": {"C": 58, "N": 36}}, {"branches": 4, "range_cm-1": [834, 845], "kinetic_energy_percent": {"H": 77, "C": 22}}, {"branches": 4, "range_cm-1": [1005, 1007], "kinetic_energy_percent": {"N": 67, "C": 30}}, {"branches": 8, "range_cm-1": [1015, 1032], "kinetic_energy_percent": {"H": 70, "C": 29}}, {"branches": 4, "range_cm-1": [1088, 1091], "kinetic_energy_percent": {"C": 57, "H": 36}}, {"branches": 4, "range_cm-1": [1098, 1103], "kinetic_energy_percent": {"H": 71, "C": 16, "N": 13}}, {"branches": 4, "range_cm-1": [1257, 1263], "kinetic_energy_percent": {"H": 38, "N": 31, "C": 31}}, {"branches": 4, "range_cm-1": [1271, 1281], "kinetic_energy_percent": {"C": 74, "H": 18}}, {"branches": 4, "range_cm-1": [1296, 1301], "kinetic_energy_percent": {"C": 60, "H": 26, "N": 15}}, {"branches": 4, "range_cm-1": [1414, 1423], "kinetic_energy_percent": {"N": 42, "H": 33, "C": 26}}, {"branches": 4, "range_cm-1": [1442, 1446], "kinetic_energy_percent": {"C": 47, "H": 45}}, {"branches": 8, "range_cm-1": [1578, 1594], "kinetic_energy_percent": {"C": 72, "N": 16, "H": 12}}, {"branches": 4, "range_cm-1": [2304, 2305], "kinetic_energy_percent": {"C": 62, "N": 38}}, {"branches": 8, "range_cm-1": [3169, 3176], "kinetic_energy_percent": {"H": 92}}, {"branches": 4, "range_cm-1": [3230, 3231], "kinetic_energy_percent": {"H": 91}}], "zero_point_energy_meV_per_atom": 188.4, "vibrational_free_energy_meV_per_atom": {"50 K": 188, "100 K": 186, "200 K": 179, "298 K": 169, "600 K": 115, "1000 K": 5}, "vibrational_entropy_J_per_K_mol_atoms": {"50 K": 1.7, "100 K": 4.5, "200 K": 8.8, "298 K": 12.4, "600 K": 21.6, "1000 K": 31.0}, "isochoric_heat_capacity_J_per_K_mol_atoms": {"50 K": 2.9, "100 K": 5.0, "200 K": 7.7, "298 K": 10.3, "600 K": 16.3, "1000 K": 20.1}, "isochoric_specific_heat_at_298_K_J_per_g_K": 1.08, "mean_on_site_force_constant_N_per_m": {"C": 823, "H": 231, "N": 611}, "rms_displacement_along_one_axis_at_298_K_Å": null, "rms_displacement_along_one_axis_at_0_K_Å": null, "rms_displacement_by_axis_at_298_K_Å": null}, "structure": {"cell": {"a": 3.696, "b": 8.033, "c": 15.639}, "sites": [["C", "4a", 0.0474, 0.0846, 0.4002], ["C", "4a", 0.0533, 0.5278, 0.4178], ["C", "4a", 0.1163, 0.258, 0.3821], ["C", "4a", 0.1463, 0.5541, 0.7909], ["C", "4a", 0.2363, 0.5733, 0.3439], ["H", "4a", -0.0469, 0.6205, 0.4623], ["H", "4a", -0.0001, 0.5275, 0.7323], ["H", "4a", 0.214, 0.2977, 0.8285], ["N", "4a", -0.0094, 0.9444, 0.4094], ["N", "4a", -0.0087, 0.3689, 0.4378], ["N", "4a", 0.2052, 0.7143, 0.8092]], "relaxed_in": "r²SCAN+rVV10", "starting_structure": "a measured one from the Crystallography Open Database"}, "ground_state": {"method": "r²SCAN+rVV10", "program": "dft", "energy_above_hull_meV_per_atom": 335, "magnetic_order": "none"}, "notes_on_the_results": {"notes": ["The optical frequencies at Γ are without the shift of the longitudinal modes, which takes none above the highest.", "The zone's boundary is listed only where a wave doubles the cell. The softest mode there has 56% of its kinetic energy on C and 41% on N, and moves the atoms mostly along a.", "A mode at Γ or on the zone's boundary is too soft, beside the calculation's noise, to be sure of its frequency or that it's real, so the displacements are unsettled and may be far off, and the sums at 50 to 200 K are less sure than the rest.", "The remaining notes are on the crystal's structure and ground state.", "Its volume ends 10% smaller and its cell's a ends 7% shorter than in the measured structure from which it began. The calculation leaves out thermal and zero-point expansion."]}, "run_times": {"this_property": ["r²SCAN+rVV10 single point, 298 runs: from 9 s (44 atoms, 48 k-points) to 86 s (88 atoms, 24 k-points) on 16 vCPUs, summing to 2.6 h.", "r²SCAN DFPT permittivity and Born charges with their ground state (44 atoms, 20 k-points, further k-points of its own for the field's response): 28 s on 16 vCPUs (Intel Xeon).", "phonopy, phonon spectrum and thermal properties from given force constants (44 atoms): 23 s on 4 vCPUs (Intel Xeon).", "phonopy, phonon density of states from given force constants (44 atoms): 3 s on 4 vCPUs (Intel Xeon).", "phonopy, phonon dispersion from given force constants (44 atoms): 3 s on 4 vCPUs (Intel Xeon).", "Together these used 42 vCPU-hours."]}}